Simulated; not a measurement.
{"series": "Guests in hexagonal MoC, on the C site", "what_changes": "the guest", "about": "These values are gathered from the members' own records, and the series may have further members that aren't given here. A pair of members is compared in the methods that have both. The methods disagree on it if two put it in opposite orders, each by more than any stated margin, and it's otherwise too close to tell if one is within that margin. Signs are counted likewise. A percentage is null where the mean size is within the margin. Agreement between methods doesn't show that they're right.", "quantities": [{"quantity": "the solution energy from the guest's element, with the replaced atom going to its own pure element, in eV", "methods_and_checks": ["Calculated in the DFT code at 0 K, at r²SCAN's structures, which began from a learned potential's search. The other methods are single points. These solution energies haven't been checked against measurements."], "members": [{"member": "Be", "r²SCAN": 3.24, "PBEsol": 3.13, "RPBE": 2.93, "optB86b-vdW": 3.06}, {"member": "Al", "r²SCAN": 5.5, "PBEsol": 5.44, "RPBE": 5.19, "optB86b-vdW": 5.28}, {"member": "Si", "r²SCAN": 2.9, "PBEsol": 2.73, "RPBE": 2.69, "optB86b-vdW": 2.8}, {"member": "Mn", "r²SCAN": 4.82, "PBEsol": 4.43, "RPBE": 4.33, "optB86b-vdW": 4.35}, {"member": "Fe", "r²SCAN": 4.98, "PBEsol": 4.44, "RPBE": 4.42, "optB86b-vdW": 4.41}, {"member": "Co", "r²SCAN": 5.18, "PBEsol": 4.92, "RPBE": 4.78, "optB86b-vdW": 4.81}, {"member": "Ni", "r²SCAN": 4.82, "PBEsol": 4.73, "RPBE": 4.6, "optB86b-vdW": 4.62}, {"member": "Cu", "r²SCAN": 5.65, "PBEsol": 5.54, "RPBE": 5.45, "optB86b-vdW": 5.46}, {"member": "Zn", "r²SCAN": 5.81, "PBEsol": 5.7, "RPBE": 5.67, "optB86b-vdW": 5.63}, {"member": "Ga", "r²SCAN": 4.93, "PBEsol": 4.85, "RPBE": 4.86, "optB86b-vdW": 4.83}, {"member": "Ge", "r²SCAN": 3.94, "PBEsol": 3.77, "RPBE": 3.85, "optB86b-vdW": 3.81}, {"member": "Ru", "note": "Its own record lists a doubt.", "r²SCAN": 6.92, "PBEsol": 7.11, "RPBE": 6.67, "optB86b-vdW": 6.91}, {"member": "Rh", "r²SCAN": 6.38, "PBEsol": 6.54, "RPBE": 6.19, "optB86b-vdW": 6.38}, {"member": "Pd", "r²SCAN": 6.9, "PBEsol": 6.92, "RPBE": 6.72, "optB86b-vdW": 6.79}, {"member": "Ag", "r²SCAN": 8.96, "PBEsol": 8.78, "RPBE": 8.7, "optB86b-vdW": 8.68}, {"member": "Cd", "r²SCAN": 9.75, "PBEsol": 9.53, "RPBE": 9.51, "optB86b-vdW": 9.41}, {"member": "In", "r²SCAN": 9.35, "PBEsol": 9.21, "RPBE": 9.2, "optB86b-vdW": 9.13}, {"member": "Sn", "r²SCAN": 8.38, "PBEsol": 8.24, "RPBE": 8.15, "optB86b-vdW": 8.17}, {"member": "Sb", "r²SCAN": 7.52, "PBEsol": 7.31, "RPBE": 7.27, "optB86b-vdW": 7.32}, {"member": "Os", "r²SCAN": 7.42, "PBEsol": 7.6, "RPBE": 7.17, "optB86b-vdW": 7.41}, {"member": "Ir", "note": "Its own record lists a doubt.", "r²SCAN": 6.8, "PBEsol": 7.01, "RPBE": 6.56, "optB86b-vdW": 6.81}, {"member": "Pt", "r²SCAN": 6.96, "PBEsol": 7.09, "RPBE": 6.74, "optB86b-vdW": 6.93}, {"member": "Au", "r²SCAN": 8.6, "PBEsol": 8.52, "RPBE": 8.33, "optB86b-vdW": 8.4}, {"member": "Bi", "r²SCAN": 10.09, "PBEsol": 9.84, "RPBE": 9.82, "optB86b-vdW": 9.8}], "agreement": {"margin": 0.05, "PBEsol against r²SCAN": {"on_each_member's_sign": {"agree": 24, "disagree": 0}, "on_each_pair's_order": {"agree": 268, "disagree": 3, "too_close_to_tell": 5}, "mean_difference": -0.101, "mean_absolute_difference_as_percent_of_the_mean_size": 2.7, "mean_absolute_difference_in_changes_between_members_as_percent_of_their_mean_size": 8.7}, "RPBE against r²SCAN": {"on_each_member's_sign": {"agree": 24, "disagree": 0}, "on_each_pair's_order": {"agree": 269, "disagree": 2, "too_close_to_tell": 5}, "mean_difference": -0.25, "mean_absolute_difference_as_percent_of_the_mean_size": 3.9, "mean_absolute_difference_in_changes_between_members_as_percent_of_their_mean_size": 5.0}, "optB86b-vdW against r²SCAN": {"on_each_member's_sign": {"agree": 24, "disagree": 0}, "on_each_pair's_order": {"agree": 268, "disagree": 2, "too_close_to_tell": 6}, "mean_difference": -0.192, "mean_absolute_difference_as_percent_of_the_mean_size": 3.0, "mean_absolute_difference_in_changes_between_members_as_percent_of_their_mean_size": 7.0}}}, {"quantity": "the migration barrier of the guest and a vacancy as a pair, along the easiest direction, in eV", "methods_and_checks": ["Calculated in the DFT code at 0 K, at r²SCAN's structures, which began from a learned potential's search. The other methods are single points. In compounds, activation energies were on average 51% off the measured ones, and 9 of 10 were too high. That misses our mark for the values."], "members": [{"member": "Be", "r²SCAN": 2.53, "PBEsol": 2.29, "RPBE": 2.21, "optB86b-vdW": 2.28}, {"member": "Al", "note": "A host atom's hop limits the path, and atoms can take wrong sites well under its top. Cycles with two host atoms on wrong sites weren't tried, so the barrier is an upper bound. Its own record lists a doubt.", "r²SCAN": 2.39, "PBEsol": 2.22, "RPBE": 2.1, "optB86b-vdW": 2.24}, {"member": "Si", "r²SCAN": 2.58, "PBEsol": 2.39, "RPBE": 2.28, "optB86b-vdW": 2.41}, {"member": "Mn", "r²SCAN": 2.65, "PBEsol": 2.42, "RPBE": 2.32, "optB86b-vdW": 2.43}, {"member": "Fe", "note": "Its own record lists a doubt.", "r²SCAN": 2.63, "PBEsol": 2.62, "RPBE": 2.42, "optB86b-vdW": 2.57}, {"member": "Co", "r²SCAN": 2.62, "PBEsol": 2.37, "RPBE": 2.25, "optB86b-vdW": 2.35}, {"member": "Ni", "r²SCAN": 1.98, "PBEsol": 1.83, "RPBE": 1.72, "optB86b-vdW": 1.85}, {"member": "Cu", "r²SCAN": 1.99, "PBEsol": 1.84, "RPBE": 1.74, "optB86b-vdW": 1.87}, {"member": "Zn", "r²SCAN": 2.17, "PBEsol": 2.01, "RPBE": 1.89, "optB86b-vdW": 2.03}, {"member": "Ga", "r²SCAN": 2.42, "PBEsol": 2.23, "RPBE": 2.12, "optB86b-vdW": 2.25}, {"member": "Ge", "r²SCAN": 2.87, "PBEsol": 2.71, "RPBE": 2.58, "optB86b-vdW": 2.7}, {"member": "Ru", "note": "A host atom's hop limits the path, and atoms can take wrong sites well under its top. Cycles with two host atoms on wrong sites weren't tried, so the barrier is an upper bound. Its own record lists a doubt.", "r²SCAN": 3.16, "PBEsol": 2.98, "RPBE": 2.84, "optB86b-vdW": 3.01}, {"member": "Rh", "note": "A host atom's hop limits the path, and atoms can take wrong sites well under its top. Cycles with two host atoms on wrong sites weren't tried, so the barrier is an upper bound. Its own record lists a doubt.", "r²SCAN": 2.96, "PBEsol": 2.87, "RPBE": 2.69, "optB86b-vdW": 2.86}, {"member": "Pd", "note": "A host atom's hop limits the path, and atoms can take wrong sites well under its top. Cycles with two host atoms on wrong sites weren't tried, so the barrier is an upper bound. Its own record lists a doubt.", "r²SCAN": 2.92, "PBEsol": 2.83, "RPBE": 2.66, "optB86b-vdW": 2.83}, {"member": "Ag", "note": "A host atom's hop limits the path, and atoms can take wrong sites well under its top. Cycles with two host atoms on wrong sites weren't tried, so the barrier is an upper bound. Its own record lists a doubt.", "r²SCAN": 2.94, "PBEsol": 2.77, "RPBE": 2.64, "optB86b-vdW": 2.77}, {"member": "Cd", "note": "A host atom's hop limits the path, and atoms can take wrong sites well under its top. Cycles with two host atoms on wrong sites weren't tried, so the barrier is an upper bound. Its own record lists a doubt.", "r²SCAN": 2.62, "PBEsol": 2.47, "RPBE": 2.36, "optB86b-vdW": 2.47}, {"member": "In", "note": "A host atom's hop limits the path, and atoms can take wrong sites well under its top. Cycles with two host atoms on wrong sites weren't tried, so the barrier is an upper bound. Its own record lists a doubt.", "r²SCAN": 2.62, "PBEsol": 2.57, "RPBE": 2.41, "optB86b-vdW": 2.53}, {"member": "Sn", "note": "A host atom's hop limits the path, and atoms can take wrong sites well under its top. Cycles with two host atoms on wrong sites weren't tried, so the barrier is an upper bound. Its own record lists a doubt.", "r²SCAN": 3.01, "PBEsol": 2.79, "RPBE": 2.69, "optB86b-vdW": 2.81}, {"member": "Sb", "r²SCAN": 3.5, "PBEsol": 3.42, "RPBE": 3.3, "optB86b-vdW": 3.35}, {"member": "Os", "note": "Its own record lists a doubt.", "r²SCAN": 3.27, "PBEsol": 3.11, "RPBE": 2.93, "optB86b-vdW": 3.15}, {"member": "Ir", "note": "A host atom's hop limits the path, and atoms can take wrong sites well under its top. Cycles with two host atoms on wrong sites weren't tried, so the barrier is an upper bound. Its own record lists a doubt.", "r²SCAN": 3.24, "PBEsol": 3.18, "RPBE": 2.95, "optB86b-vdW": 3.16}, {"member": "Pt", "note": "A host atom's hop limits the path, and atoms can take wrong sites well under its top. Cycles with two host atoms on wrong sites weren't tried, so the barrier is an upper bound. Its own record lists a doubt.", "r²SCAN": 3.27, "PBEsol": 3.19, "RPBE": 2.98, "optB86b-vdW": 3.18}, {"member": "Au", "note": "A host atom's hop limits the path, and atoms can take wrong sites well under its top. Cycles with two host atoms on wrong sites weren't tried, so the barrier is an upper bound. Its own record lists a doubt.", "r²SCAN": 3.26, "PBEsol": 3.0, "RPBE": 2.85, "optB86b-vdW": 3.03}, {"member": "Bi", "r²SCAN": 3.77, "PBEsol": 3.66, "RPBE": 3.53, "optB86b-vdW": 3.57}], "agreement": {"margin": 0.05, "all methods": {"on_each_member's_sign": {"agree": 24, "disagree": 0}, "on_each_pair's_order": {"agree": 241, "disagree": 0, "too_close_to_tell": 35}}, "PBEsol against r²SCAN": {"on_each_member's_sign": {"agree": 24, "disagree": 0}, "on_each_pair's_order": {"agree": 244, "disagree": 0, "too_close_to_tell": 32}, "mean_difference": -0.15, "mean_absolute_difference_as_percent_of_the_mean_size": 5.3, "mean_absolute_difference_in_changes_between_members_as_percent_of_their_mean_size": 14.6}, "RPBE against r²SCAN": {"on_each_member's_sign": {"agree": 24, "disagree": 0}, "on_each_pair's_order": {"agree": 243, "disagree": 0, "too_close_to_tell": 33}, "mean_difference": -0.288, "mean_absolute_difference_as_percent_of_the_mean_size": 10.3, "mean_absolute_difference_in_changes_between_members_as_percent_of_their_mean_size": 10.5}, "optB86b-vdW against r²SCAN": {"on_each_member's_sign": {"agree": 24, "disagree": 0}, "on_each_pair's_order": {"agree": 242, "disagree": 0, "too_close_to_tell": 34}, "mean_difference": -0.153, "mean_absolute_difference_as_percent_of_the_mean_size": 5.4, "mean_absolute_difference_in_changes_between_members_as_percent_of_their_mean_size": 12.1}}}, {"quantity": "the activation energy at a fixed concentration of vacancies, in eV", "methods_and_checks": ["Calculated in the DFT code at 0 K, at r²SCAN's structures, which began from a learned potential's search. The other methods are single points. In compounds, activation energies were on average 51% off the measured ones, and 9 of 10 were too high. That misses our mark for the values."], "members": [{"member": "Be", "r²SCAN": 2.09, "PBEsol": 1.92, "RPBE": 1.83, "optB86b-vdW": 1.95}, {"member": "Al", "note": "A host atom's hop limits the path, and atoms can take wrong sites well under its top. Cycles with two host atoms on wrong sites weren't tried, so the barrier is an upper bound. Its own record lists a doubt.", "r²SCAN": 2.07, "PBEsol": 1.9, "RPBE": 1.81, "optB86b-vdW": 1.93}, {"member": "Si", "r²SCAN": 2.39, "PBEsol": 2.2, "RPBE": 2.1, "optB86b-vdW": 2.22}, {"member": "Mn", "r²SCAN": 2.39, "PBEsol": 2.14, "RPBE": 2.06, "optB86b-vdW": 2.15}, {"member": "Fe", "note": "Its own record lists a doubt.", "r²SCAN": 2.35, "PBEsol": 2.3, "RPBE": 2.11, "optB86b-vdW": 2.22}, {"member": "Co", "r²SCAN": 1.88, "PBEsol": 1.66, "RPBE": 1.59, "optB86b-vdW": 1.68}, {"member": "Ni", "r²SCAN": 1.73, "PBEsol": 1.56, "RPBE": 1.46, "optB86b-vdW": 1.59}, {"member": "Cu", "r²SCAN": 1.69, "PBEsol": 1.53, "RPBE": 1.43, "optB86b-vdW": 1.56}, {"member": "Zn", "r²SCAN": 1.81, "PBEsol": 1.65, "RPBE": 1.55, "optB86b-vdW": 1.68}, {"member": "Ga", "r²SCAN": 2.09, "PBEsol": 1.91, "RPBE": 1.8, "optB86b-vdW": 1.93}, {"member": "Ge", "r²SCAN": 2.66, "PBEsol": 2.5, "RPBE": 2.37, "optB86b-vdW": 2.5}, {"member": "Ru", "note": "A host atom's hop limits the path, and atoms can take wrong sites well under its top. Cycles with two host atoms on wrong sites weren't tried, so the barrier is an upper bound. Its own record lists a doubt.", "r²SCAN": 1.78, "PBEsol": 1.55, "RPBE": 1.54, "optB86b-vdW": 1.6}, {"member": "Rh", "note": "A host atom's hop limits the path, and atoms can take wrong sites well under its top. Cycles with two host atoms on wrong sites weren't tried, so the barrier is an upper bound. Its own record lists a doubt.", "r²SCAN": 1.91, "PBEsol": 1.79, "RPBE": 1.69, "optB86b-vdW": 1.79}, {"member": "Pd", "note": "A host atom's hop limits the path, and atoms can take wrong sites well under its top. Cycles with two host atoms on wrong sites weren't tried, so the barrier is an upper bound. Its own record lists a doubt.", "r²SCAN": 2.19, "PBEsol": 2.09, "RPBE": 1.94, "optB86b-vdW": 2.08}, {"member": "Ag", "note": "A host atom's hop limits the path, and atoms can take wrong sites well under its top. Cycles with two host atoms on wrong sites weren't tried, so the barrier is an upper bound. Its own record lists a doubt.", "r²SCAN": 2.21, "PBEsol": 2.09, "RPBE": 1.96, "optB86b-vdW": 2.07}, {"member": "Cd", "note": "A host atom's hop limits the path, and atoms can take wrong sites well under its top. Cycles with two host atoms on wrong sites weren't tried, so the barrier is an upper bound. Its own record lists a doubt.", "r²SCAN": 1.96, "PBEsol": 1.91, "RPBE": 1.78, "optB86b-vdW": 1.88}, {"member": "In", "note": "A host atom's hop limits the path, and atoms can take wrong sites well under its top. Cycles with two host atoms on wrong sites weren't tried, so the barrier is an upper bound. Its own record lists a doubt.", "r²SCAN": 2.13, "PBEsol": 2.09, "RPBE": 1.95, "optB86b-vdW": 2.06}, {"member": "Sn", "note": "A host atom's hop limits the path, and atoms can take wrong sites well under its top. Cycles with two host atoms on wrong sites weren't tried, so the barrier is an upper bound. Its own record lists a doubt.", "r²SCAN": 2.63, "PBEsol": 2.43, "RPBE": 2.32, "optB86b-vdW": 2.45}, {"member": "Sb", "r²SCAN": 3.19, "PBEsol": 3.18, "RPBE": 3.01, "optB86b-vdW": 3.1}, {"member": "Os", "note": "Its own record lists a doubt.", "r²SCAN": 1.95, "PBEsol": 1.76, "RPBE": 1.65, "optB86b-vdW": 1.77}, {"member": "Ir", "note": "A host atom's hop limits the path, and atoms can take wrong sites well under its top. Cycles with two host atoms on wrong sites weren't tried, so the barrier is an upper bound. Its own record lists a doubt.", "r²SCAN": 2.02, "PBEsol": 1.92, "RPBE": 1.81, "optB86b-vdW": 1.91}, {"member": "Pt", "note": "A host atom's hop limits the path, and atoms can take wrong sites well under its top. Cycles with two host atoms on wrong sites weren't tried, so the barrier is an upper bound. Its own record lists a doubt.", "r²SCAN": 2.23, "PBEsol": 2.12, "RPBE": 2.0, "optB86b-vdW": 2.12}, {"member": "Au", "note": "A host atom's hop limits the path, and atoms can take wrong sites well under its top. Cycles with two host atoms on wrong sites weren't tried, so the barrier is an upper bound. Its own record lists a doubt.", "r²SCAN": 2.39, "PBEsol": 2.18, "RPBE": 2.05, "optB86b-vdW": 2.19}, {"member": "Bi", "r²SCAN": 3.28, "PBEsol": 3.26, "RPBE": 3.08, "optB86b-vdW": 3.17}], "agreement": {"margin": 0.05, "all methods": {"on_each_member's_sign": {"agree": 24, "disagree": 0}, "on_each_pair's_order": {"agree": 236, "disagree": 0, "too_close_to_tell": 40}}, "PBEsol against r²SCAN": {"on_each_member's_sign": {"agree": 24, "disagree": 0}, "on_each_pair's_order": {"agree": 238, "disagree": 0, "too_close_to_tell": 38}, "mean_difference": -0.141, "mean_absolute_difference_as_percent_of_the_mean_size": 6.4, "mean_absolute_difference_in_changes_between_members_as_percent_of_their_mean_size": 17.7}, "RPBE against r²SCAN": {"on_each_member's_sign": {"agree": 24, "disagree": 0}, "on_each_pair's_order": {"agree": 241, "disagree": 0, "too_close_to_tell": 35}, "mean_difference": -0.255, "mean_absolute_difference_as_percent_of_the_mean_size": 11.6, "mean_absolute_difference_in_changes_between_members_as_percent_of_their_mean_size": 11.8}, "optB86b-vdW against r²SCAN": {"on_each_member's_sign": {"agree": 24, "disagree": 0}, "on_each_pair's_order": {"agree": 243, "disagree": 0, "too_close_to_tell": 33}, "mean_difference": -0.142, "mean_absolute_difference_as_percent_of_the_mean_size": 6.5, "mean_absolute_difference_in_changes_between_members_as_percent_of_their_mean_size": 10.6}}}, {"quantity": "the binding energy of the lowest pair of the guest and a vacancy, positive where they attract, in eV", "methods_and_checks": ["Calculated in the DFT code at 0 K, at r²SCAN's structures, which began from a learned potential's search. The other methods are single points. In compounds, activation energies were on average 51% off the measured ones, and 9 of 10 were too high. That misses our mark for the values."], "members": [{"member": "Be", "r²SCAN": 0.45, "PBEsol": 0.37, "RPBE": 0.38, "optB86b-vdW": 0.33}, {"member": "Al", "note": "A host atom's hop limits the path, and atoms can take wrong sites well under its top. Cycles with two host atoms on wrong sites weren't tried, so the barrier is an upper bound. Its own record lists a doubt.", "r²SCAN": 0.31, "PBEsol": 0.31, "RPBE": 0.3, "optB86b-vdW": 0.31}, {"member": "Si", "r²SCAN": 0.19, "PBEsol": 0.18, "RPBE": 0.18, "optB86b-vdW": 0.18}, {"member": "Mn", "r²SCAN": 0.25, "PBEsol": 0.28, "RPBE": 0.26, "optB86b-vdW": 0.29}, {"member": "Fe", "note": "Its own record lists a doubt.", "r²SCAN": 0.27, "PBEsol": 0.32, "RPBE": 0.31, "optB86b-vdW": 0.35}, {"member": "Co", "r²SCAN": 0.74, "PBEsol": 0.71, "RPBE": 0.66, "optB86b-vdW": 0.67}, {"member": "Ni", "r²SCAN": 0.25, "PBEsol": 0.27, "RPBE": 0.27, "optB86b-vdW": 0.27}, {"member": "Cu", "r²SCAN": 0.3, "PBEsol": 0.31, "RPBE": 0.31, "optB86b-vdW": 0.31}, {"member": "Zn", "r²SCAN": 0.36, "PBEsol": 0.36, "RPBE": 0.34, "optB86b-vdW": 0.35}, {"member": "Ga", "r²SCAN": 0.33, "PBEsol": 0.32, "RPBE": 0.32, "optB86b-vdW": 0.32}, {"member": "Ge", "r²SCAN": 0.22, "PBEsol": 0.21, "RPBE": 0.2, "optB86b-vdW": 0.21}, {"member": "Ru", "note": "A host atom's hop limits the path, and atoms can take wrong sites well under its top. Cycles with two host atoms on wrong sites weren't tried, so the barrier is an upper bound. Its own record lists a doubt.", "r²SCAN": 1.38, "PBEsol": 1.42, "RPBE": 1.3, "optB86b-vdW": 1.4}, {"member": "Rh", "note": "A host atom's hop limits the path, and atoms can take wrong sites well under its top. Cycles with two host atoms on wrong sites weren't tried, so the barrier is an upper bound. Its own record lists a doubt.", "r²SCAN": 1.05, "PBEsol": 1.08, "RPBE": 1.0, "optB86b-vdW": 1.08}, {"member": "Pd", "note": "A host atom's hop limits the path, and atoms can take wrong sites well under its top. Cycles with two host atoms on wrong sites weren't tried, so the barrier is an upper bound. Its own record lists a doubt.", "r²SCAN": 0.73, "PBEsol": 0.74, "RPBE": 0.72, "optB86b-vdW": 0.74}, {"member": "Ag", "note": "A host atom's hop limits the path, and atoms can take wrong sites well under its top. Cycles with two host atoms on wrong sites weren't tried, so the barrier is an upper bound. Its own record lists a doubt.", "r²SCAN": 0.74, "PBEsol": 0.68, "RPBE": 0.68, "optB86b-vdW": 0.7}, {"member": "Cd", "note": "A host atom's hop limits the path, and atoms can take wrong sites well under its top. Cycles with two host atoms on wrong sites weren't tried, so the barrier is an upper bound. Its own record lists a doubt.", "r²SCAN": 0.67, "PBEsol": 0.55, "RPBE": 0.58, "optB86b-vdW": 0.59}, {"member": "In", "note": "A host atom's hop limits the path, and atoms can take wrong sites well under its top. Cycles with two host atoms on wrong sites weren't tried, so the barrier is an upper bound. Its own record lists a doubt.", "r²SCAN": 0.48, "PBEsol": 0.48, "RPBE": 0.46, "optB86b-vdW": 0.47}, {"member": "Sn", "note": "A host atom's hop limits the path, and atoms can take wrong sites well under its top. Cycles with two host atoms on wrong sites weren't tried, so the barrier is an upper bound. Its own record lists a doubt.", "r²SCAN": 0.39, "PBEsol": 0.36, "RPBE": 0.37, "optB86b-vdW": 0.36}, {"member": "Sb", "r²SCAN": 0.31, "PBEsol": 0.24, "RPBE": 0.29, "optB86b-vdW": 0.25}, {"member": "Os", "note": "Its own record lists a doubt.", "r²SCAN": 1.32, "PBEsol": 1.35, "RPBE": 1.28, "optB86b-vdW": 1.38}, {"member": "Ir", "note": "A host atom's hop limits the path, and atoms can take wrong sites well under its top. Cycles with two host atoms on wrong sites weren't tried, so the barrier is an upper bound. Its own record lists a doubt.", "r²SCAN": 1.22, "PBEsol": 1.26, "RPBE": 1.14, "optB86b-vdW": 1.25}, {"member": "Pt", "note": "A host atom's hop limits the path, and atoms can take wrong sites well under its top. Cycles with two host atoms on wrong sites weren't tried, so the barrier is an upper bound. Its own record lists a doubt.", "r²SCAN": 1.05, "PBEsol": 1.07, "RPBE": 0.98, "optB86b-vdW": 1.06}, {"member": "Au", "note": "A host atom's hop limits the path, and atoms can take wrong sites well under its top. Cycles with two host atoms on wrong sites weren't tried, so the barrier is an upper bound. Its own record lists a doubt.", "r²SCAN": 0.87, "PBEsol": 0.83, "RPBE": 0.8, "optB86b-vdW": 0.84}, {"member": "Bi", "r²SCAN": 0.49, "PBEsol": 0.4, "RPBE": 0.46, "optB86b-vdW": 0.41}], "agreement": {"margin": 0.05, "all methods": {"on_each_member's_sign": {"agree": 24, "disagree": 0}, "on_each_pair's_order": {"agree": 223, "disagree": 0, "too_close_to_tell": 53}}, "PBEsol against r²SCAN": {"on_each_member's_sign": {"agree": 24, "disagree": 0}, "on_each_pair's_order": {"agree": 227, "disagree": 0, "too_close_to_tell": 49}, "mean_difference": -0.0112, "mean_absolute_difference_as_percent_of_the_mean_size": 5.8, "mean_absolute_difference_in_changes_between_members_as_percent_of_their_mean_size": 12.3}, "RPBE against r²SCAN": {"on_each_member's_sign": {"agree": 24, "disagree": 0}, "on_each_pair's_order": {"agree": 235, "disagree": 0, "too_close_to_tell": 41}, "mean_difference": -0.0325, "mean_absolute_difference_as_percent_of_the_mean_size": 6.5, "mean_absolute_difference_in_changes_between_members_as_percent_of_their_mean_size": 10.0}, "optB86b-vdW against r²SCAN": {"on_each_member's_sign": {"agree": 24, "disagree": 0}, "on_each_pair's_order": {"agree": 224, "disagree": 0, "too_close_to_tell": 52}, "mean_difference": -0.0104, "mean_absolute_difference_as_percent_of_the_mean_size": 6.1, "mean_absolute_difference_in_changes_between_members_as_percent_of_their_mean_size": 12.9}}}]}